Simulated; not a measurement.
{"material": "GaN with Zn on 37.5% of the cation sites and Mo on 12.5% of the cation sites, stress-free", "wanted": "its permittivity, stiffness and piezoelectric constants", "series": ["GaN with 3n Zn on cation sites and n Mo on cation sites, in a cell of 48 formula units, stress-free: the number n changes"], "method": "Plane-wave PAW DFT in our DFT code, at 0 K, in a neutral periodic cell of 48 formula units, Ga24Zn18Mo6N48, with a smooth cutoff centred at 570 eV (510 in HSE06). Structures were searched with the learned potential PET-MAD, and relaxed on the forces of r²SCAN+rVV10. The cations are in one fixed quasi-random arrangement. The cell's a and c are relaxed, and it keeps its hexagonal shape. Values in r²SCAN, PBEsol, LDA and HSE06 are each relaxed again in that functional, on its own lattice. Gaps are between the last filled and the first empty level on four k-points that include Γ, after a search for lower electronic states. Optical permittivities and Born charges are by perturbation theory, on k-points that our DFT code refines. The ions' harmonic response, the stiffness and the Berry phases are by finite differences on a shifted 2×2×2 k-mesh, and in HSE06 on those four points.", "definitions": "Permittivities are relative and at fixed strain, stiffnesses are at fixed field, and piezoelectric constants are the proper ones. All are those of one domain, with no part from moving walls, hopping defects or a change of phase. Axis 3 is c, from a cation to the anion that it bonds along c, and the tensors are averaged about it. d33f = e33/C33 and e31f = e31 − e33·C13/C33 are a clamped film's, kt² = e33²/(e33² + ε₀·ε33·C33), and the sound speed is the longitudinal one at open circuit. The effective polar frequency is that at which one vibration with all the Born charges' strength would give the ions' part of the permittivity. The shifts are means along axis 3, for a field or a strain along it, and linearity is tested only there. Coordinations are Hoppe's effective ones.", "known_errors": ["Mean errors of r²SCAN+rVV10 against measurements at room temperature, with marks that were set beforehand: undoped wurtzites' stiffness, 5% on 15 values (mark 10%); undoped wurtzites' piezoelectric constants, 17% on 6 values (mark 20%); undoped wurtzites' static permittivity, 8% on 5 values (mark 15%); d33 in wurtzite alloys other than AlScN, 57% on 4 values (mark 30%), which misses; their gain in d33, 37% on 6 changes with doping (mark 50%); wurtzites' optical permittivity, 12% on 11 values (mark 10%) and 37% on 5 changes with doping (mark 50%), which misses.", "For GaN alone, the sizes were off by these amounts: static permittivity +0 to +1% (2 values); stiffness −2 to +5% (5 values); optical permittivity +1% (1 value).", "Most alloys' measured values are films' or resonators', and laboratories differ by up to about half, so that error may not all be the method's. Strained films, GaN's piezoelectric constants and hosts other than AlN, GaN and ZnO weren't checked against measurements.", "Against denser k-meshes, in three alloys, the semilocal permittivities, stiffnesses and e33 moved by 0.2% at most, and the shears' e by under 2%.", "In 8 polar cells VASP, along our DFT code's patterns of shifts, differed on average by 12.6% in the ions' part of ε33, 1.2% in e33 and 0.3% in C33.", "In 12 nitride alloys, the standard deviation between two or three quasi-random arrangements was 0 to 8% in e33, 1 to 12% in d33f and 0 to 5% in ε33."], "phases": {"wurtzite": {"static_permittivity_33": {"HSE06": 18.03}, "static_permittivity_11": {"HSE06": 13.45}, "optical_permittivity_33": {"HSE06": 6.77}, "optical_permittivity_11": {"HSE06": 6.35}, "e33_C_per_m2": {"HSE06": 0.5}, "e31_C_per_m2": {"HSE06": -0.19}, "e15_C_per_m2": {"HSE06": -0.1}, "d33_pm_per_V": {"HSE06": 2.9}, "d31_pm_per_V": {"HSE06": -1.2}, "d15_pm_per_V": {"HSE06": -1.6}, "d33f_pm_per_V": {"HSE06": 2.11}, "e31f_C_per_m2": {"HSE06": -0.37}, "thickness_coupling_kt2_percent": {"HSE06": 0.7}, "C33_GPa": {"HSE06": 238}, "C11_GPa": {"HSE06": 261}, "C12_GPa": {"HSE06": 110}, "C13_GPa": {"HSE06": 81}, "C44_GPa": {"HSE06": 66}, "sound_speed_along_c_km_per_s": {"HSE06": 6.39}, "gap_eV": {"r²SCAN+rVV10": 0.0, "r²SCAN": 0.01, "PBEsol": 0.0, "LDA": 0.0, "HSE06": 0.66}, "lattice_constants_A": {"r²SCAN+rVV10": [3.233, 5.231], "r²SCAN": [3.243, 5.247], "PBEsol": [3.232, 5.24], "LDA": [3.197, 5.191], "HSE06": [3.259, 5.254]}, "no_value": {"r²SCAN+rVV10": "Its gap is under 0.3 eV, so no response was calculated.", "r²SCAN": "Its gap is under 0.3 eV, so no response was calculated.", "PBEsol": "Its gap is under 0.3 eV, so no response was calculated.", "LDA": "Its gap is under 0.3 eV, so no response was calculated."}, "what_explains_them_in_r²SCAN+rVV10": {"c_over_a": 1.618, "mean_u": 0.3782, "least_and_most_buckling_of_a_column_A": [0.49, 0.73], "volume_per_cation_site_A3": 23.68, "density_g_per_cm3": 5.988, "by_element": {"Ga": {"coordination": 3.8, "bond_A": 1.937, "bader_charge_e": 1.66}, "Zn": {"coordination": 3.7, "bond_A": 2.005, "bader_charge_e": 1.13}, "Mo": {"coordination": 3.9, "bond_A": 1.878, "bader_charge_e": 2.19}, "N": {"coordination": 3.7, "bond_A": 1.952, "bader_charge_e": -1.53}}, "largest_shear_stress_that_the_held_shape_leaves_GPa": 0.5}}}, "changes": {"from": "GaN, stress-free", "the wurtzite phase's static permittivity along c": {"HSE06": 7.75, "methods_agree_on_the_sign": "only one method"}, "the wurtzite phase's e33, in C/m²": {"HSE06": -0.27, "methods_agree_on_the_sign": "only one method"}, "the wurtzite phase's d33 with its plane clamped, in pm/V": {"HSE06": 0.19, "methods_agree_on_the_sign": "only one method"}, "the wurtzite phase's thickness coupling kt², in %": {"HSE06": -0.9, "methods_agree_on_the_sign": "only one method"}, "the wurtzite phase's C33, in GPa": {"HSE06": -163, "methods_agree_on_the_sign": "only one method"}}, "r²SCAN+rVV10_structure_of_the_wurtzite_phase": {"cell_A": [[9.699, 0.0, 0.0], [0.0, 11.199, 0.0], [0.0, 0.0, 10.463]], "fractional_positions": {"Ga": "0.9997 0.0038 0.0087; 0.1587 0.2495 0.0011; 0.9980 0.9995 0.4917; 0.1647 0.2431 0.4930; 0.9944 0.1673 0.7532; 0.1603 0.4193 0.7477; 0.0004 0.6784 0.2572; 0.9911 0.5038 0.4985; 0.9894 0.6643 0.7551; 0.3393 0.1642 0.2521; 0.5130 0.4126 0.2504; 0.5054 0.2477 0.4811; 0.4941 0.9146 0.2533; 0.5137 0.9118 0.7465; 0.8357 0.2547 0.0068; 0.6675 0.9998 0.4953; 0.8329 0.2510 0.4988; 0.6778 0.1603 0.7470; 0.8366 0.4141 0.7524; 0.6820 0.5078 0.0048; 0.8421 0.9110 0.2500; 0.6686 0.5035 0.4869; 0.8292 0.7479 0.4970; 0.6670 0.6749 0.7516", "Zn": "0.9879 0.1621 0.2553; 0.9923 0.5057 0.9972; 0.1533 0.7458 0.0132; 0.1664 0.9180 0.2593; 0.1626 0.7513 0.4926; 0.3327 0.9848 0.0122; 0.5084 0.2468 0.0101; 0.3362 0.9971 0.4799; 0.5129 0.7431 0.0093; 0.3336 0.6884 0.2685; 0.3408 0.5030 0.4872; 0.4991 0.7533 0.4984; 0.3353 0.6735 0.7398; 0.6712 0.1730 0.2511; 0.8229 0.4129 0.2542; 0.8350 0.7417 0.0066; 0.6621 0.6704 0.2535; 0.8280 0.9087 0.7451", "Mo": "0.1643 0.4160 0.2504; 0.1613 0.9165 0.7451; 0.3328 0.1666 0.7498; 0.4975 0.4186 0.7432; 0.3338 0.4974 0.9993; 0.6685 0.9994 0.9986", "N": "0.9979 0.9989 0.1870; 0.1720 0.2582 0.1854; 0.9977 0.1673 0.4499; 0.1565 0.4118 0.4306; 0.0043 0.0019 0.6936; 0.1681 0.2486 0.6895; 0.0004 0.1681 0.9375; 0.1751 0.4128 0.9340; 0.0173 0.4974 0.1935; 0.1632 0.7501 0.1952; 0.9929 0.6627 0.4402; 0.1613 0.9216 0.4559; 0.0003 0.4977 0.6870; 0.1569 0.7585 0.7030; 0.0006 0.6664 0.9324; 0.1593 0.9224 0.9223; 0.3361 0.0057 0.1935; 0.4936 0.2523 0.1926; 0.3336 0.1754 0.4405; 0.5079 0.4129 0.4375; 0.3349 0.0035 0.7049; 0.4999 0.2488 0.6916; 0.3249 0.1734 0.9214; 0.4978 0.4196 0.9274; 0.3305 0.4916 0.1833; 0.4953 0.7573 0.1896; 0.3298 0.6663 0.4515; 0.5092 0.9223 0.4346; 0.3351 0.4904 0.6933; 0.5037 0.7533 0.6951; 0.3301 0.6463 0.9443; 0.5107 0.9244 0.9346; 0.6696 0.9945 0.1744; 0.8354 0.2521 0.1836; 0.6711 0.1661 0.4453; 0.8324 0.4151 0.4483; 0.6644 0.0035 0.6840; 0.8346 0.2502 0.6905; 0.6717 0.1630 0.9348; 0.8293 0.4120 0.9345; 0.6609 0.5002 0.1829; 0.8368 0.7503 0.1938; 0.6682 0.6641 0.4447; 0.8333 0.9169 0.4385; 0.6598 0.4942 0.6932; 0.8330 0.7426 0.6837; 0.6684 0.6605 0.9313; 0.8286 0.9294 0.9413"}}, "run_times": ["one phase's search with PET-MAD, and its r²SCAN+rVV10 relaxations in our DFT code, 2 runs (96 atoms): 199 to 577 s each on 8 vCPUs (AMD EPYC, Intel Xeon).", "r²SCAN+rVV10 relaxations and responses to fields and strains, for 1 phase, in our DFT code (96 atoms): 481 s on 16 vCPUs (Intel Xeon).", "the phases relaxed again in r²SCAN, in our DFT code, with steps from PET-MAD (96 atoms): 95 s on 8 vCPUs (Intel Xeon).", "r²SCAN relaxations and responses to fields and strains, for 1 phase, in our DFT code (96 atoms): 207 s on 16 vCPUs (Intel Xeon).", "the phases relaxed again in PBEsol, in our DFT code, with steps from PET-MAD (96 atoms): 65 s on 8 vCPUs (Intel Xeon).", "PBEsol relaxations and responses to fields and strains, for 1 phase, in our DFT code (96 atoms): 232 s on 16 vCPUs (Intel Xeon).", "the phases relaxed again in LDA, in our DFT code, with steps from PET-MAD (96 atoms): 260 s on 8 vCPUs (Intel Xeon).", "LDA relaxations and responses to fields and strains, for 1 phase, in our DFT code (96 atoms): 131 s on 16 vCPUs (Intel Xeon).", "HSE06 relaxations and responses to fields and strains, for 1 phase, in our DFT code (96 atoms): 292 s on one H100."]}